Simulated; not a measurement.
{"formula": "Cs2AgCu2F7", "space_group": "I4/mmm", "property": "relaxed structure and formation energy", "method": {"name": "r²SCAN", "program": "dft", "known_error": "On oxides and halides in our tests, it missed measured formation enthalpies by 0.07 eV per atom and volumes by 1% on average. Its competing phases and elements may have used any of our builds. Put on one zero, their energies agreed within 0.13 meV per atom in nine of ten, but about one magnetic run in fifty ended in another state."}, "notes": ["A learned potential took the relaxation's first steps, and DFT finished it. No distortion of lower symmetry was looked for, except any that an order of spins or orbitals brings, so the crystal may be unstable against one.", "The hull is built from a list of measured and predicted phases of these elements, in the same method. Most of those were relaxed by a learned potential and then loosely by DFT, which in a few left the potential's cell as it was.", "In our tests the cohesive energies of 22 transition metals missed by 0.4 eV per atom on average, and a compound carries its elements' errors in proportion.", "The states at the Fermi level are averaged over about 0.1 eV.", "A label such as F1 counts that element's sites, in the structure's order.", "The formation energy is relative to bcc Cs, fcc Ag, fcc Cu and F₂ molecules.", "Our list of phases has no other structure of this formula, so none was compared.", "Without a U, r²SCAN can turn an insulating oxide or halide with moments into a metal.", "r²SCAN can give a metal moments that are too large, or that the real one lacks, and can choose the wrong order."], "caution": "Some of these results are doubtful; see the notes after them.", "values": {"formation_energy_eV_per_atom": -2.094, "energy_above_hull_meV_per_atom": 61, "cohesive_energy_eV_per_atom": 3.61, "band_gap_eV": 0.0, "states_at_fermi_level_per_eV_per_atom": 0.14, "unenhanced_sommerfeld_coefficient_mJ_per_K2_per_mol_of_atoms": 0.33, "density_g_per_cm3": 5.49, "volume_Å3_per_atom": 15.97, "magnetic_order": "antiferromagnetic", "kind_of_order_is_decided_in_this_method": true, "net_moment_μB_per_formula_unit": 0.0, "dimensions_of_bonding": 3, "is_polar": false, "nearest_neighbours_Å": {"Cu–F": 1.87, "Ag–F": 2.76, "Cs–F": 2.97}, "neighbours": {"Cs": "9 F (4 at 2.97, 4 at 2.99 and 1 at 3.19 Å)", "Ag": "12 F (8 at 2.76 and 4 at 2.97 Å) [AgF₁₂ cuboctahedron]", "Cu": "6 F (1 at 1.87, 1 at 1.91 and 4 at 2.10 Å) [CuF₆ octahedron, uneven bonds]", "F1": "2 Cu at 1.87 Å (180° apart) and 4 Ag at 2.97 Å", "F2": "1 Cu at 1.91 Å and 5 Cs (4 at 2.97 and 1 at 3.19 Å)", "F3": "2 Cu at 2.10 Å (176° apart), 2 Ag at 2.76 Å and 2 Cs at 2.99 Å"}, "shortest_distances_of_other_pairs_Å": {"Ag–Cu": 3.51, "Cs–Cu": 3.6, "Cu–Cu": 3.73, "Cs–Ag": 3.91}, "lowest_mixture_of_other_formulas": [{"formula": "CsCuF3", "space_group": "I4/mcm", "share_of_atoms": 0.729, "formation_energy_eV_per_atom": -2.352, "structure_is_by_analogy": true}, {"formula": "Cs2AgCuF6", "space_group": "I4/mmm", "share_of_atoms": 0.104, "formation_energy_eV_per_atom": -2.241, "structure_is_from": "OQMD"}, {"formula": "Ag5F4", "space_group": "C2/m", "share_of_atoms": 0.094, "formation_energy_eV_per_atom": -1.064, "structure_is_from": "our own calculations"}, {"formula": "Ag2CuF4", "space_group": "P2_1/c", "share_of_atoms": 0.073, "formation_energy_eV_per_atom": -1.465, "structure_is_from": "our own calculations"}], "energy_above_that_mixture_meV_per_atom": 61}, "structure": {"cell": {"a": 4.197, "c": 21.759}, "sites": [["Cs", "4e", 0, 0, 0.1798], ["Ag", "2a", 0, 0, 0], ["Cu", "4e", 0, 0, 0.4142], ["F", "2b", 0, 0, 0.5], ["F", "4e", 0, 0, 0.3265], ["F", "8g", 0, 0.5, 0.0821]], "relaxed_in": "r²SCAN", "before_relaxation": {"source": "a calculated one from the Alexandria database", "space_group": "I4/mmm", "cell": {"a": 4.207, "c": 22.533}, "sites": [["Cs", "4e", 0, 0, 0.1808], ["Ag", "2a", 0, 0, 0], ["Cu", "4e", 0, 0, 0.4137], ["F", "2b", 0, 0, 0.5], ["F", "4e", 0, 0, 0.325], ["F", "8g", 0, 0.5, 0.0835]]}}, "notes_on_the_results": {"notes": ["Through its 12 F, Ag shares faces with 4 Ag and 8 Cu, and corners with 4 Ag. Through its 6 F, Cu shares faces with 4 Ag, and corners with 5 Cu (Cu–F–Cu 176 to 180°). That count leaves out Cs.", "The Cu ions lie on a symmetry axis and, by a rough count from the net moment, may have their d level partly filled, and no run started from a Jahn–Teller distortion that alternates from ion to ion. So r²SCAN could have missed a gap that needs such a distortion, or an order of the orbitals or charges."]}, "run_times": {"relaxation_and_ground_state": ["The learned potential PET-MAD, first guess at the structure, which DFT may not use (12 atoms): 15 s on 4 vCPUs (AMD EPYC).", "r²SCAN single point, 8 runs: from 8 s (12 atoms, 128 k-points, light settings) to 44 s (24 atoms, 64 k-points, spin-polarised, light settings) on 4 vCPUs (Intel Xeon), summing to 3.0 min.", "r²SCAN single point, 7 runs (spin-polarised): from 10 s (12 atoms, 576 k-points) to 46 s (24 atoms, 288 k-points) on 16 vCPUs, summing to 2.9 min.", "r²SCAN relaxation, 3 runs (spin-polarised): from 20 s (12 atoms, 243 k-points, 5 steps) to 44 s (12 atoms, 576 k-points, 6 steps) on 16 vCPUs (Intel Xeon), summing to 98 s.", "r²SCAN single point with band energies (12 atoms, 576 k-points, bands at 106 k-points, spin-polarised): 35 s on 16 vCPUs (Intel Xeon).", "Together these used 94 vCPU-minutes."]}}